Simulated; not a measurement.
{"formula": "Eu2AlH7", "space_group": "C2/c", "property": "relaxed structure and formation energy", "method": {"name": "r²SCAN", "program": "dft", "known_error": "On compounds other than oxides and halides in our tests, it missed measured formation enthalpies by 0.06 eV per atom and volumes by 1.6% on average. Its competing phases and elements may have used any of our builds. Put on one zero, their energies agreed within 0.13 meV per atom in nine of ten, but about one magnetic run in fifty ended in another state."}, "notes": ["A learned potential took the relaxation's first steps, and DFT finished it. No distortion of lower symmetry was looked for, except any that an order of spins or orbitals brings, so the crystal may be unstable against one.", "The hull is built from a list of measured and predicted phases of these elements, in the same method. Most of those were relaxed by a learned potential and then loosely by DFT, which in a few left the potential's cell as it was.", "The formation energy leaves out zero-point energy, which matters with so much hydrogen.", "A label such as Eu1 counts that element's sites, in the structure's order.", "The formation energy is relative to distorted bcc Eu (antiferromagnetic in r²SCAN), fcc Al and H₂ molecules.", "Our list of phases has no other structure of this formula, so none was compared.", "r²SCAN can make the volume of a compound of divalent Eu 5% too small.", "r²SCAN can choose the wrong magnetic order, or give one to a crystal that really has none."], "values": {"formation_energy_eV_per_atom": -0.505, "energy_above_hull_meV_per_atom": 0, "cohesive_energy_eV_per_atom": 2.94, "band_gap_eV": 0.47, "gap_is_direct": false, "least_direct_gap_eV": 0.49, "density_g_per_cm3": 5.05, "volume_Å3_per_atom": 11.1, "magnetic_order": "ferromagnetic", "kind_of_order_is_decided_in_this_method": true, "net_moment_μB_per_formula_unit": 14.0, "dimensions_of_bonding": 3, "is_polar": false, "nearest_neighbours_Å": {"Al–H": 1.71, "Eu–H": 2.36}, "neighbours": {"Eu1": "11 H at 2.42 to 2.68 Å, 4 Al at 3.17 to 3.41 Å and 3 Eu (1 at 3.84, 1 at 3.87 and 1 at 3.92 Å)", "Eu2": "10 H at 2.36 to 2.72 Å, 3 Al (1 at 3.08, 1 at 3.39 and 1 at 3.44 Å) and 4 Eu at 3.83 to 4.02 Å", "Al": "6 H at 1.71 to 1.81 Å and 3 Eu (1 at 3.08, 1 at 3.17 and 1 at 3.20 Å) [AlH₆ octahedron, angles 83 to 99°]", "H1": "4 Eu (1 at 2.38, 1 at 2.44 and 2 at 2.47 Å)", "H2, H4, H6 and H7": "1 Al at 1.71 to 1.81 Å and 3 Eu at 2.42 to 2.68 Å", "H3": "1 Al at 1.73 Å and 2 Eu at 2.48 Å", "H5": "1 Al at 1.73 Å and 3 Eu (1 at 2.36, 1 at 2.42 and 1 at 2.72 Å)"}, "lowest_mixture_of_other_formulas": [{"formula": "EuAlH5", "space_group": "P2_12_12_1", "share_of_atoms": 0.7, "formation_energy_eV_per_atom": -0.405, "structure_is_by_analogy": true}, {"formula": "EuH2", "space_group": "Pnma", "share_of_atoms": 0.3, "formation_energy_eV_per_atom": -0.683, "structure_is_from": "the Materials Project"}], "energy_above_that_mixture_meV_per_atom": -17}, "structure": {"cell": {"a": 13.266, "b": 9.534, "c": 7.785, "beta": 115.54}, "sites": [["Eu", "8f", 0.0937, 0.1733, 0.0193], ["Eu", "8f", 0.1366, 0.4292, 0.4779], ["Al", "8f", 0.1724, 0.1475, 0.6894], ["H", "8f", 0.0596, 0.4001, 0.1285], ["H", "8f", 0.072, 0.0395, 0.702], ["H", "8f", 0.0849, 0.1776, 0.4516], ["H", "8f", 0.0939, 0.2914, 0.7252], ["H", "8f", 0.2323, 0.2391, 0.3333], ["H", "8f", 0.2402, 0.0014, 0.6636], ["H", "8f", 0.2461, 0.3572, 0.0703]], "relaxed_in": "r²SCAN", "before_relaxation": {"source": "a guess, made by putting other elements into another crystal's structure, and relaxing or resizing it with learned potentials", "space_group": "C2/c", "cell": {"a": 13.204, "b": 9.551, "c": 7.806, "beta": 115.39}, "sites": [["Eu", "8f", 0.0943, 0.1735, 0.0196], ["Eu", "8f", 0.1389, 0.4277, 0.4802], ["Al", "8f", 0.1713, 0.1477, 0.689], ["H", "8f", 0.0592, 0.4013, 0.1288], ["H", "8f", 0.0709, 0.0394, 0.6997], ["H", "8f", 0.0858, 0.1773, 0.4516], ["H", "8f", 0.0937, 0.2915, 0.7246], ["H", "8f", 0.232, 0.2407, 0.3326], ["H", "8f", 0.2401, 0.0013, 0.665], ["H", "8f", 0.2468, 0.3568, 0.0717]]}}, "notes_on_the_results": {"notes": ["Through its 11 H, Eu1 shares faces with 2 Eu and 2 Al, edges with 6 Eu and 2 Al, and corners with 3 Eu. Through its 10 H, Eu2 shares faces with 1 Eu and 1 Al, edges with 9 Eu and 2 Al, and a corner with 1 Eu. Through its 6 H, Al shares faces with 3 Eu, and edges with 4 Eu.", "The relaxed crystal is itself among the listed phases, one built by analogy with a form of Sr₂AlH₇.", "The band gap is indirect, from a point near k = (0.11, 0, −0.5) to Γ. Both edges of the gap belong to the majority spin. The least direct gap within one spin lies at Γ. r²SCAN puts europium's filled 4f states too high, so the real gap may be much wider than r²SCAN's. Here k is in the reciprocal axes of the conventional cell."]}, "run_times": {"relaxation_and_ground_state": ["The learned potential PET-OMat, first guess at the structure, which DFT may not use (40 atoms): 11 s on 4 vCPUs (AMD EPYC).", "r²SCAN single point, 26 runs (spin-polarised): from 6 s (40 atoms, 30 k-points, light settings) to 71 s (40 atoms, 80 k-points) on 16 vCPUs, summing to 13 min.", "r²SCAN relaxation (40 atoms, 48 k-points, spin-polarised, 6 steps): 21 s on 16 vCPUs (AMD EPYC).", "r²SCAN single point with band energies, 3 runs (40 atoms, 96 k-points, spin-polarised): from 37 s (bands at 8 k-points) to 2.9 min (bands at 98 k-points) on 16 vCPUs (Intel Xeon), summing to 4.2 min.", "Together these used 4.8 vCPU-hours."]}}